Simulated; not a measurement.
{"formula": "RbPbInCl6", "space_group": "P-31c", "property": "orbital make-up of the electronic states", "method": {"name": "r²SCAN+rVV10, with Löwdin's projections of the states", "program": "our DFT code", "known_error": "In our tests on 61 crystals, our DFT code and VASP agreed within 0.05 eV on a centre and 1 point on a share nine times in ten, but another choice of orbitals often changes a share by 10 to 60% of itself, and typically moves a centre by 0.1 eV, or by 0.3 for an early metal's d and 0.7 for a metal's p."}, "notes": ["Our DFT code projects the states on free atoms' orbitals, made orthogonal by Löwdin's method, and our own script averages over energy, so counts and shares are approximate.", "A shell's centre is the mean energy of the middle 80% of its filled states, over all its element's atoms, and its marks are the means around their 10% and 90% points. Its count includes its share of the bonds, so a formally empty shell has one too.", "Energies are from the valence-band top, and states are counted down to −17 eV. A shell may have gaps between its marks, so its centre is a mean and needn't be a level. Weight in a distant band can pull a mark far out, and the centre too.", "The shares of the highest filled and the lowest empty state are means over any states that are degenerate with them. Those within 0.3 eV can differ, since a flatter band nearby can outweigh that state.", "The rest of the states lies in shells that aren't named, such as most elements' outer s, or in no orbital, as between the atoms. Most metals' empty p shells aren't projected on, so their neighbours' counts and shares take in part of that weight.", "These states are calculated without spin–orbit coupling, which would split In 5p, Pb 6p and Rb 4p.", "The remaining notes are on the crystal's structure and ground state.", "Without spin–orbit coupling, the gap in r²SCAN+rVV10 of a halide of Tl or Pb is typically about 10% too narrow."], "structure": {"cell": {"a": 7.176, "c": 13.138}, "sites": [["Rb", "2b", 0, 0, 0], ["Pb", "2c", "1/3", "2/3", 0.25], ["In", "2d", "2/3", "1/3", 0.25], ["Cl", "12i", 0.0377, 0.3907, 0.6372]], "relaxed_in": "r²SCAN+rVV10", "starting_structure": "a calculated one from the Alexandria database"}, "values": {"filled_shells": {"Rb 4p": {"electrons_per_atom": 6.0, "centre_eV": -8.69, "lower_mark_eV": -8.7, "upper_mark_eV": -8.7}, "Pb 6s": {"electrons_per_atom": 2.0, "centre_eV": -5.54, "lower_mark_eV": -6.9, "upper_mark_eV": 0.0}, "Pb 6p": {"electrons_per_atom": 1.2, "centre_eV": null, "lower_mark_eV": null, "upper_mark_eV": -1.5}, "In 5s": {"electrons_per_atom": 0.8, "centre_eV": -6.21, "lower_mark_eV": -14.4, "upper_mark_eV": -4.7}, "In 5p": {"electrons_per_atom": 1.4, "centre_eV": null, "lower_mark_eV": null, "upper_mark_eV": -2.6}, "Cl 3p": {"electrons_per_atom": 5.5, "centre_eV": -1.55, "lower_mark_eV": -3.3, "upper_mark_eV": -0.7}}, "shares_within_0.3_eV_of_the_valence_band_top_percent": {"Cl 3p": 79, "Pb 6s": 20, "the rest": 1}, "shares_within_0.3_eV_of_the_conduction_band_bottom_percent": {"In 5s": 52, "Cl 3p": 35, "the rest": 13}, "shares_of_the_highest_filled_state_percent": {"Cl 3p": 79, "Pb 6s": 20, "the rest": 1}, "shares_of_the_lowest_empty_state_percent": {"In 5s": 46, "Cl 3p": 30, "Pb 6s": 1, "the rest": 22}}, "ground_state": {"method": "r²SCAN+rVV10", "program": "our DFT code", "energy_above_hull_meV_per_atom": 47, "magnetic_order": "none"}, "notes_on_the_results": {"notes": ["Part of Pb 6p lies far down, among the s bands, which pull its lower mark down to −14.1 eV, and can pull its centre too, which comes out at −3.81 eV, so neither is given as a value.", "Part of In 5p lies far down, among the s bands, which pull its lower mark down to −14.0 eV, and can pull its centre too, which comes out at −7.36 eV, so neither is given as a value.", "The highest energy at which Rb 4p holds most of the states is −8.67 eV, and the next band begins 2.05 eV above that."]}, "run_times": {"this_property": ["Our DFT code, r²SCAN+rVV10 single point with density of states (18 atoms, 48 k-points, 405-point k-mesh for the density of states): 28 s on 16 vCPUs (AMD EPYC)."]}}